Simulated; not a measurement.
{"material": "amorphous Hf₆₈Al₃₂ oxide", "family": "amorphous high-κ oxides", "design": {"base": "Hf", "second": "Al", "second_percent": 32, "third": null, "third_percent": 0, "fourth": null, "fourth_percent": 0, "nitrogen": 0}, "nominal_atomic_percent": {"Al": 11.27, "Hf": 23.94, "O": 64.79}, "method": "One cell of this glass, which learned potentials quenched from the melt and DFT then relaxed. One cell's values scatter about the glass's. Springs kept the hot anions from pairing. So fast a quench leaves more disorder than a real glass has, and the composition may really crystallise or unmix. VASP then calculated the cells in r²SCAN+rVV10 at one k-point, without spin. A cell counts as relaxed if no force is over 0.15 eV/Å. A learned potential proposes how the ions follow a strain or a field, and directions in which it slides are pinned. That can leave one cell's modulus a fifth too high. The moduli are Voigt's averages, an upper bound. Neighbours are counted within 1.32 times the cation's usual distance to its three nearest anions, and their means are over the cations. The mean bond length averages each kind of bond's median. The formation energy is from the elements' crystals and molecules, whose runs had their own cutoff and k-meshes, with no correction. The electrons' responses are plain r²SCAN's. The spectrum is of independent electrons on a finer mesh, with the empty bands raised by HSE06's shift. Tauc's line is fitted where α is 30,000 to 200,000 per cm, and no gap is given where it ends well below the cells' lowest transitions. The index is at 633 nm, from ε∞ in a finite field, with that spectrum's dispersion.", "check_against_measurements": {"summary": "Against measurements on dense films and bulk glasses of oxides and oxynitrides, this method's mean error, and its root-mean-square error in a change, were: density 1% low and 5% (45 cases); Young's modulus 18% low and 21% (29 cases); index 1% high and 3% (34 cases); dielectric constant κ 3% low and 37% (76 cases); Tauc gap 13% low and 23% (31 cases, and 1 with no value). Over amorphous materials of all sorts, they were 1% high and 2% for 50 bond lengths, and 1% high and 13% for 53 coordination numbers. No formation energy or thermal conductivity was compared.", "properties": {"density": {"bar": "met", "least_change_taken_as_resolved": "12%"}, "Young's modulus": {"bar": "missed, with an error in a change of 21% (23% among films), against a bar of 11% and 64% for predicting no change", "least_change_taken_as_resolved": "26%"}, "refractive index": {"bar": "missed, with an error in a change of 4.1% among films, against a bar of 3.5% and 19% for predicting no change", "least_change_taken_as_resolved": "7%"}, "dielectric constant κ": {"bar": "missed, with an error in a change of 37% (45% among films), against a bar of 15% and 90% for predicting no change", "least_change_taken_as_resolved": "57%"}, "Tauc gap": {"bar": "missed, with an error in a change of 23%, against a bar of 9% and 39% for predicting no change", "least_change_taken_as_resolved": "26%"}, "mean bond length": {"bar": "missed, with an error in a change of 2.7% among films, against a bar of 2% and 22% for predicting no change", "least_change_taken_as_resolved": "4%"}, "mean coordination number": {"bar": "missed, with an error in a change of 13% (15% among films), against a bar of 10% and 69% for predicting no change", "least_change_taken_as_resolved": "17%"}}}, "atoms_in_the_cell": {"Al": 12, "Hf": 24, "O": 66}, "density_g_per_cm3": 8.092, "youngs_modulus_gpa": 184.208, "mean_coordination": 6.139, "mean_bond_length_angstrom": 2.036, "formation_energy_ev_per_atom": -3.592, "static_dielectric_constant": 18.026, "refractive_index": 2.009, "tauc_gap_ev": 5.573, "bulk_modulus_gpa": 164.432, "shear_modulus_gpa": 70.132, "electronic_dielectric_constant": 3.931, "hse06_gap_between_levels_at_gamma_ev": 5.565, "failures": [], "structure_from_the_learned_potential": {"cubic_cell_side_angstrom": 10.546, "positions_angstrom": {"Al": [[2.627, 8.369, 7.304], [8.15, 3.698, 6.023], [7.526, 7.329, 9.353], [5.243, 3.384, 1.285], [5.315, 2.129, 7.278], [9.085, 8.459, 6.851], [0.554, 9.979, 1.809], [5.361, 9.984, 8.559], [5.385, 4.7, 9.455], [9.468, 4.972, 8.91], [2.603, 2.448, 6.293], [2.695, 4.497, 3.261]], "Hf": [[0.37, 0.465, 7.625], [8.168, 4.879, 1.217], [5.29, 3.026, 4.216], [3.67, 8.755, 2.997], [0.746, 5.738, 6.249], [7.695, 2.576, 8.989], [3.924, 5.273, 6.529], [6.026, 6.012, 3.927], [10.275, 7.64, 9.581], [2.468, 5.431, 10.322], [8.281, 10.193, 9.729], [0.861, 6.775, 2.499], [5.639, 8.597, 5.958], [2.579, 1.481, 2.928], [2.711, 1.723, 9.669], [10.492, 2.234, 0.531], [5.456, 0.369, 0.908], [7.955, 8.634, 2.53], [7.832, 0.613, 5.894], [5.218, 6.924, 0.898], [10.135, 3.876, 3.76], [8.034, 1.351, 2.809], [2.419, 9.094, 10.223], [0.63, 9.185, 4.817]], "O": [[2.058, 8.79, 1.673], [9.923, 0.8, 1.986], [2.368, 5.524, 1.874], [6.779, 3.861, 0.094], [0.521, 1.779, 9.222], [4.459, 4.882, 0.47], [4.774, 3.392, 6.167], [8.696, 1.486, 10.465], [10.277, 7.537, 5.826], [6.507, 1.464, 4.455], [3.516, 1.968, 7.793], [5.342, 8.846, 1.472], [9.456, 3.822, 10.257], [8.456, 4.107, 7.815], [1.018, 1.753, 6.341], [8.722, 0.933, 7.967], [1.892, 3.532, 10.39], [7.449, 10.286, 1.397], [1.202, 5.325, 4.133], [4.376, 2.11, 0.252], [3.849, 5.174, 8.563], [9.749, 9.275, 8.36], [1.279, 3.107, 2.95], [8.742, 6.065, 10.129], [0.8, 6.592, 0.402], [1.701, 9.544, 6.406], [1.93, 7.858, 3.921], [4.082, 4.938, 4.377], [1.352, 10.517, 3.48], [7.15, 2.366, 6.788], [3.879, 3.172, 2.588], [1.745, 0.962, 0.958], [10.057, 8.524, 2.721], [3.363, 1.949, 4.739], [5.777, 3.235, 8.586], [8.149, 10.176, 3.877], [9.7, 5.564, 2.586], [4.169, 10.218, 9.93], [7.167, 6.653, 1.873], [9.675, 4.644, 5.594], [7.52, 9.152, 6.379], [5.396, 6.608, 5.92], [6.72, 8.906, 8.997], [2.17, 4.203, 6.361], [3.527, 7.341, 10.49], [6.136, 6.323, 9.657], [6.241, 1.956, 1.97], [9.749, 10.151, 5.957], [2.025, 10.485, 8.771], [0.396, 5.678, 8.315], [6.92, 4.451, 4.961], [8.521, 8.349, 0.078], [6.473, 0.749, 9.547], [2.535, 6.791, 6.48], [8.647, 7.122, 7.988], [6.164, 4.401, 2.583], [8.909, 2.355, 4.715], [4.354, 9.294, 4.728], [1.677, 7.925, 8.755], [0.315, 9.362, 0.095], [6.872, 7.854, 4.118], [8.959, 3.189, 2.178], [5.708, 0.335, 7.008], [4.016, 0.2, 2.387], [4.514, 6.9, 2.812], [4.345, 8.723, 7.601]]}}, "structure_relaxed_by_dft": {"cubic_cell_side_angstrom": 10.514, "positions_angstrom": {"Al": [[2.628, 8.337, 7.288], [8.126, 3.686, 6.011], [7.502, 7.303, 9.322], [5.224, 3.385, 1.274], [5.306, 2.118, 7.248], [9.059, 8.431, 6.817], [0.533, 9.92, 1.816], [5.347, 9.95, 8.535], [5.359, 4.687, 9.426], [9.457, 4.942, 8.89], [2.59, 2.434, 6.257], [2.694, 4.485, 3.232]], "Hf": [[0.368, 0.471, 7.611], [8.145, 4.866, 1.222], [5.282, 3.014, 4.181], [3.646, 8.725, 3.003], [0.752, 5.716, 6.222], [7.668, 2.571, 8.982], [3.919, 5.247, 6.509], [5.996, 5.995, 3.92], [10.234, 7.611, 9.539], [2.453, 5.44, 10.28], [8.28, 10.169, 9.71], [0.859, 6.756, 2.487], [5.62, 8.574, 5.932], [2.566, 1.478, 2.883], [2.704, 1.735, 9.628], [10.482, 2.235, 0.559], [5.448, 0.373, 0.904], [7.897, 8.611, 2.514], [7.819, 0.607, 5.876], [5.203, 6.916, 0.89], [10.1, 3.853, 3.751], [8.011, 1.346, 2.789], [2.393, 9.087, 10.204], [0.63, 9.159, 4.809]], "O": [[2.026, 8.728, 1.68], [9.914, 0.796, 2.002], [2.363, 5.518, 1.859], [6.749, 3.847, 0.097], [0.521, 1.785, 9.201], [4.441, 4.879, 0.469], [4.767, 3.376, 6.136], [8.673, 1.494, 10.462], [10.24, 7.506, 5.793], [6.499, 1.453, 4.44], [3.506, 1.959, 7.753], [5.382, 8.825, 1.49], [9.441, 3.814, 10.249], [8.442, 4.087, 7.798], [1.004, 1.747, 6.304], [8.709, 0.933, 7.957], [1.888, 3.528, 10.363], [7.441, 10.277, 1.382], [1.208, 5.276, 4.116], [4.367, 2.113, 0.245], [3.821, 5.159, 8.542], [9.734, 9.242, 8.318], [1.241, 3.086, 2.849], [8.703, 6.033, 10.089], [0.783, 6.578, 0.401], [1.692, 9.511, 6.403], [1.921, 7.815, 3.933], [4.071, 4.924, 4.354], [1.375, 10.468, 3.461], [7.134, 2.355, 6.774], [3.858, 3.17, 2.562], [1.762, 0.925, 0.932], [10.015, 8.496, 2.714], [3.339, 1.956, 4.699], [5.752, 3.236, 8.551], [8.134, 10.137, 3.862], [9.664, 5.54, 2.579], [4.161, 10.18, 9.905], [7.145, 6.628, 1.882], [9.647, 4.628, 5.584], [7.495, 9.116, 6.364], [5.389, 6.579, 5.916], [6.709, 8.888, 8.991], [2.16, 4.182, 6.341], [3.512, 7.338, 10.47], [6.11, 6.304, 9.61], [6.203, 1.96, 1.984], [9.716, 10.118, 5.937], [2.021, 10.462, 8.745], [0.413, 5.655, 8.292], [6.901, 4.422, 4.933], [8.486, 8.311, 0.091], [6.459, 0.76, 9.508], [2.532, 6.767, 6.46], [8.633, 7.103, 7.964], [6.134, 4.399, 2.566], [8.892, 2.336, 4.706], [4.288, 9.271, 4.741], [1.676, 7.9, 8.737], [0.283, 9.356, 0.091], [6.802, 7.861, 4.108], [8.918, 3.171, 2.18], [5.692, 0.326, 6.979], [3.999, 0.183, 2.363], [4.489, 6.88, 2.797], [4.34, 8.684, 7.591]]}}, "run_times": ["melt and quench on the learned potential PET-MAD-S 1.6 (with VASP's single points, to correct its pressure), 6 runs (97 to 102 atoms): 4,444 to 12,273 s each on 4 vCPUs (AMD EPYC).", "r²SCAN+rVV10 relaxation in VASP, 6 runs (97 to 102 atoms): 190 to 463 s each on 16 vCPUs (AMD EPYC, Intel Xeon).", "r²SCAN response to a field in VASP, 4 runs (97 to 102 atoms): 680 to 1,281 s each on 16 vCPUs (AMD EPYC, Intel Xeon).", "r²SCAN+rVV10 force constants in VASP, 4 runs (97 to 102 atoms): 431 to 697 s each on 16 vCPUs (AMD EPYC).", "r²SCAN+rVV10 elastic constants in VASP, 6 runs (97 to 102 atoms): 684 to 2,254 s each on 16 vCPUs (AMD EPYC, Intel Xeon).", "HSE06 levels in VASP, 4 runs (97 to 102 atoms): 138 to 263 s each on 16 vCPUs (AMD EPYC, Intel Xeon).", "r²SCAN optical spectrum in VASP, 4 runs (97 to 102 atoms): 294 to 1,112 s each on 16 vCPUs (AMD EPYC)."]}